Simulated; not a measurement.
{"formula": "La3Cu9Ga2", "space_group": "Immm", "property": "relaxed structure and formation energy", "method": {"name": "r²SCAN", "program": "dft", "known_error": "On alloys and other crystals with few anions or none in our tests, it missed measured formation enthalpies by 0.05 eV per atom and volumes by 1.5% on average. Its competing phases and elements may have used any of our builds. Put on one zero, their energies agreed within 0.13 meV per atom in nine of ten, but about one magnetic run in fifty ended in another state."}, "notes": ["A learned potential took the relaxation's first steps, and DFT finished it. No distortion of lower symmetry was looked for, except any that an order of spins or orbitals brings, so the crystal may be unstable against one.", "The hull is built from a list of measured and predicted phases of these elements, in the same method. Most of those were relaxed by a learned potential and then loosely by DFT, which in a few left the potential's cell as it was.", "In our tests the cohesive energies of 22 transition metals missed by 0.4 eV per atom on average, and a compound carries its elements' errors in proportion.", "The states at the Fermi level are averaged over about 0.1 eV.", "A label such as La1 counts that element's sites, in the structure's order.", "The formation energy is relative to double hcp La, fcc Cu and α-Ga.", "Our list of phases has no other structure of this formula, so none was compared."], "values": {"formation_energy_eV_per_atom": -0.218, "energy_above_hull_meV_per_atom": 70, "cohesive_energy_eV_per_atom": 3.97, "band_gap_eV": 0.0, "states_at_fermi_level_per_eV_per_atom": 0.51, "unenhanced_sommerfeld_coefficient_mJ_per_K2_per_mol_of_atoms": 1.21, "density_g_per_cm3": 7.71, "volume_Å3_per_atom": 17.35, "magnetic_order": "none", "dimensions_of_bonding": 3, "is_polar": false, "nearest_neighbours_Å": {"Cu–Cu": 2.48, "Cu–Ga": 2.55, "La–Cu": 3.0}, "neighbours": {"La1": "12 Cu (4 at 3.00 and 8 at 3.26 Å), 4 Ga at 3.45 Å and 2 La at 3.81 Å", "La2": "14 Cu at 3.01 to 3.46 Å, 2 Ga at 3.19 Å and 1 La at 3.81 Å", "Cu1": "4 Cu at 2.48 Å, 4 Ga at 2.69 Å and 4 La at 3.46 Å", "Cu2": "4 Cu (1 at 2.48, 2 at 2.49 and 1 at 2.84 Å), 2 Ga at 2.69 Å and 4 La (1 at 3.00, 2 at 3.02 and 1 at 3.32 Å) [1 more Cu at 3.29 Å]", "Cu3": "4 Cu (2 at 2.49, 1 at 2.60 and 1 at 2.84 Å), 1 Ga at 2.55 Å and 5 La (2 at 3.01, 1 at 3.14 and 2 at 3.26 Å)", "Ga": "8 Cu (2 at 2.55 and 6 at 2.69 Å), 4 La (2 at 3.19 and 2 at 3.45 Å) and 1 Ga at 3.30 Å"}, "lowest_mixture_of_other_formulas": [{"formula": "LaCu5", "space_group": "P6/mmm", "share_of_atoms": 0.714, "formation_energy_eV_per_atom": -0.137, "structure_is_from": "the Materials Project"}, {"formula": "LaGa2", "space_group": "P6/mmm", "share_of_atoms": 0.214, "formation_energy_eV_per_atom": -0.819, "structure_is_from": "the Materials Project"}, {"formula": "LaCu2", "space_group": "P6/mmm", "share_of_atoms": 0.071, "formation_energy_eV_per_atom": -0.195, "structure_is_from": "the Materials Project"}], "energy_above_that_mixture_meV_per_atom": 70}, "structure": {"cell": {"a": 4.246, "b": 8.749, "c": 13.074}, "sites": [["La", "2a", 0, 0, 0], ["La", "4i", 0, 0, 0.2915], ["Cu", "2d", 0.5, 0, 0.5], ["Cu", "8l", 0, 0.2874, 0.1258], ["Cu", "8l", 0, 0.3515, 0.3385], ["Ga", "4h", 0, 0.1886, 0.5]], "relaxed_in": "r²SCAN", "before_relaxation": {"source": "a calculated one from the Alexandria database", "space_group": "Immm", "cell": {"a": 4.287, "b": 8.827, "c": 13.124}, "sites": [["La", "2a", 0, 0, 0], ["La", "4i", 0, 0, 0.2923], ["Cu", "2d", 0.5, 0, 0.5], ["Cu", "8l", 0, 0.2871, 0.128], ["Cu", "8l", 0, 0.3532, 0.3382], ["Ga", "4h", 0, 0.1874, 0.5]]}}, "notes_on_the_results": {"notes": ["No lower state came from starting with parallel or opposed spins."]}, "run_times": {"relaxation_and_ground_state": ["The learned potential PET-MAD, first guess at the structure, which DFT may not use (14 atoms): 11 s on 4 vCPUs (AMD EPYC).", "r²SCAN single point, 7 runs (14 atoms): from 17 s (144 k-points, light settings) to 42 s (135 k-points, spin-polarised, light settings) on 4 vCPUs (Intel Xeon), summing to 3.6 min.", "r²SCAN single point, 5 runs: from 20 s (14 atoms, 400 k-points) to 52 s (28 atoms, 72 k-points, spin-polarised, light settings) on 16 vCPUs (Intel Xeon), summing to 3.1 min.", "r²SCAN relaxation (14 atoms, 144 k-points, 7 steps): 25 s on 16 vCPUs (Intel Xeon).", "r²SCAN single point with band energies (14 atoms, 189 k-points, bands at 161 k-points): 26 s on 16 vCPUs (Intel Xeon).", "Together these used 79 vCPU-minutes."]}}